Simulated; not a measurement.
{"formula": "Ca2MgIr4Ge3", "space_group": "P-4m2", "property": "surface energy and work function", "of": {"face": "(0 0 1)", "terminations": ["Ge, with 2 Ir at 1.33 Å beneath it as cut", "Ca, with Ir at 1.19 Å beneath it as cut"]}, "method": {"name": "r²SCAN on a slab", "program": "dft", "known_error": "In our r²SCAN tests, work functions were 0.2 eV too low on average and up to 0.7 (37 faces of 16 crystals), and five elements' mean surface energies within 21% of measurement; compounds' are untested."}, "notes": ["The surface stress is rough: in our test on one face of a metal, it went from 0.8 to 1.9 N/m with the mesh and the thickness.", "The cut breaks 23.3 Ca–Ge (3.19 Å), 23.3 Ca–Ir (3.31 Å) and 5.8 Ir–Ge (2.44 Å) bonds per nm², for the two new faces together.", "The slab's two sides differ, so its energy and stress are their means, and any pair of numbers is in the order of the terminations.", "The slab is bare and stoichiometric. A learned potential (PET-OMat) chose its cut and starting positions, from which r²SCAN relaxed it, with its middle held. A reconstruction may have been missed, and no other thickness was tried.", "The values leave out spin–orbit coupling."], "structure": {"cell": {"a": 4.146, "c": 10.544}, "sites": [["Ca", "2g", 0, 0.5, 0.2555], ["Mg", "1a", 0, 0, 0], ["Ir", "1c", 0.5, 0.5, 0.5], ["Ir", "1d", 0, 0, 0.5], ["Ir", "2g", 0, 0.5, 0.8576], ["Ge", "1b", 0.5, 0.5, 0], ["Ge", "2g", 0, 0.5, 0.6261]], "relaxed_in": "r²SCAN", "starting_structure": "a calculated one from the Alexandria database", "slab": {"atoms": 10, "thickness_A": 10.5, "surface_cell": {"a": 4.15, "b": 4.15, "gamma": 90.0}}}, "values": {"mean_surface_energy_J_per_m2": 1.36, "work_function_eV": [5.07, 2.67], "mean_tensile_surface_stress_averaged_over_directions_N_per_m": 1.2, "outer_atoms_move_out_from_slab_middle_A": [{"Ge": -0.05}, {"Ca": -0.21}]}, "ground_state": {"method": "r²SCAN", "program": "dft", "energy_above_hull_meV_per_atom": 0, "magnetic_order": "none"}, "run_times": {"this_property": ["The learned potential PET-OMat, first guess at the structure, which DFT may not use (10 atoms): 9 s on 4 vCPUs (AMD EPYC).", "The learned potential PET-OMat, screening and relaxations of candidate slabs, 4 runs (at most 112 atoms): from 31 s (1 face) to 4.1 min (13 faces) on 16 vCPUs (AMD EPYC), summing to 7.1 min.", "r²SCAN relaxation in a fixed cell, 4 runs (cell with vacuum): from 18 s (10 atoms, 81 k-points, 4 steps) to 3.1 min (30 atoms, 36 k-points, 5 steps) on 16 vCPUs (Intel Xeon), summing to 7.9 min.", "r²SCAN single point (10 atoms, 196 k-points, cell with vacuum): 90 s on 4 vCPUs (Intel Xeon).", "r²SCAN single point, 6 runs: from 21 s (10 atoms, 1,372 k-points) to 2.7 min (30 atoms, 84 k-points, cell with vacuum) on 16 vCPUs (Intel Xeon), summing to 8.6 min.", "Together these used 6.4 vCPU-hours.", "These runs were for 4 cuts of its faces together."]}}